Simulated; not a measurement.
{"formula": "As2Te3", "space_group": "C2/m", "property": "the elastic constants, and the bulk, shear and Young's moduli", "method": {"name": "small strains, starting from the crystal as relaxed in AM05", "program": "VASP 6.6.1", "run_in": "AM05", "as_run": ["VASP strained the relaxed crystal, in AM05."], "by_quantity": ["bulk modulus: AM05, Hill's mean"], "in_general": "The cell is strained slightly along each independent direction, its atoms are relaxed, and the elastic constants are read from the stresses, in the ground state's own method and magnetic order. The moduli are Hill's means for a dense polycrystal at 0 K. They say how a perfect crystal gives at first, and nothing of when it yields or breaks. Our DFT code, VASP or ABINIT gives the forces and stresses, and our own scripts fit the constants to them. Outside our DFT code they also relax the atoms, and they correct VASP's stress for its cutoff.", "caveats": ["The moduli of chains, molecules or separate atoms can depend strongly on how dispersion forces are treated. In our tests on seven such crystals, rVV10 multiplied r²SCAN's bulk modulus by 1.0 to 2.1, most in a noble gas and least in those with hydrogen bonds."]}, "notes": ["VASP strained the relaxed crystal, in AM05.", "The moduli of chains, molecules or separate atoms can depend strongly on how dispersion forces are treated. In our tests on seven such crystals, rVV10 multiplied r²SCAN's bulk modulus by 1.0 to 2.1, most in a noble gas and least in those with hydrogen bonds."], "caution": "Some of these results are doubtful; see the notes after them.", "structure": {"cell": {"a": 14.471, "b": 4.016, "c": 9.812, "beta": 95.43}, "sites": [["As", "4i", 0.12, 0, 0.4462], ["As", "4i", 0.2977, 0, 0.8584], ["Te", "4i", 0.1266, 0, 0.9653], ["Te", "4i", 0.2811, 0, 0.3379], ["Te", "4i", 0.4642, 0, 0.7117]], "relaxed_in": "AM05", "starting_structure": "a measured one from the Crystallography Open Database"}, "values": {"bulk_modulus_in_GPa": 20, "shear_modulus_in_GPa": 16, "Young's_modulus_in_GPa": 39}, "notes_on_the_results": {"notes": ["Elastic constants in GPa (atoms relaxed under strains of about 1%, x along a and y in the plane of a and b): C₁₁ = 25.7, C₁₂ = 5.5, C₁₃ = 3.7, C₂₂ = 86.8, C₂₃ = 23.2, C₃₃ = 39.7, C₄₄ = 38.1, C₅₅ = 11.7, C₆₆ = 9.7, C₁₅ = −3.8, C₂₅ = 8.2, C₃₅ = −1.0, C₄₆ = 6.4.", "A polycrystal, by Hill's mean: bulk modulus 20.3 GPa, shear modulus 16.5 GPa, Young's modulus 38.9 GPa, Poisson's ratio 0.18. The crystal is so anisotropic that the mean is only a rough guide, since Reuss's and Voigt's bounds put the bulk modulus between 16.6 and 24.1 GPa and the shear modulus between 13.1 and 19.9 GPa."]}, "run_times": {"this_calculation": ["The learned potential PET-OMat, finite-difference Hessian to precondition DFT's relaxation, 9 runs (10 atoms): 8 to 12 s each on 4 vCPUs, summing to 94 s.", "VASP, AM05 relaxation in a fixed cell for the elastic constants, 9 runs (10 atoms, 1,176 k-points): from 29 min (3 steps) to 75 min (5 steps) on 16 vCPUs, summing to 7.1 h.", "VASP, AM05 single point for the elastic constants (10 atoms, 1,176 k-points): 12 min on 16 vCPUs (AMD EPYC).", "Together these used 118 vCPU-hours."]}}